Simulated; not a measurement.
{"material": "amorphous SiO₂/largely crystalline HfO₂ with an oxide layer of 50% Ba and 50% Mg, at 10.9×10¹⁴ cations/cm²", "family": "thinner and thicker dipole layers between amorphous silica and largely crystalline hafnia", "design": {"dopant": "Ba", "codopant": "Mg", "share": 50, "cations": 12}, "added_cations_1e14_per_cm2": {"Ba": 5.44, "Mg": 5.44}, "method": "Learned potentials made this structure. NEP89 quenched the two films, and PET-MAD relaxed them, and then, with every mass set to 25 u, melted the middle of the stack at 5000 K, held it at 3200 K for 4.5 ps, cooled it to 1400 K in 9 ps and then to 100 K, and relaxed it. r²SCAN at 500 eV (PAW, Γ point, dipole correction) then relaxed it for up to 12 steps, towards 0.12 eV/Å. Atoms tagged 0 stayed where the potentials put them, and those tagged 2 moved as one body. The undoped stacks' and crystalline oxides' values were calculated beforehand in the DFT code, with the same PAW files. A threshold shift is the vacuum step of a blank, which is the same stack with a layer of HfO₂, less this stack's. The blank's layer has as many cations as this one. What HSE06 adds to the blank is taken from a blank with eight. No cell was tested for whether bonds still join the silica to the hafnia.", "check_against_measurements": "At this dose the method failed its check. With La, Al and Y, mean shifts from the blank were 0.37 V off, where predicting no shift gives 0.29, though the three came out in the measured order. From the stack with no layer, which wasn't the check's zero, they were 0.20 V off. The measured values were interpolated or scaled from other doses, and the other elements and quantities are unchecked at this one. No measured shift was compared for Ba. Measured with Mg alone, in other stacks: −0.2 V (Ritzenthaler et al., ICICDT 2015) and −0.5 V (Sato et al., VLSI Symposium 2008), both at unknown doses.", "limits": "There is no silicon channel, gate metal or fixed charge, and the layer was put at the interface by hand. The potentials have no explicit long-range electrostatics. PET-MAD's energies favour large dipoles more than r²SCAN's do, so it probably exaggerates differences between layers. The slab's free faces can set its gap. The melt's height is fixed by an assumed volume for each oxide, which the added thickness mostly repeats.", "note": "This is one small glass. Its step scatters from glass to glass by 0.6 to 1.2 V, depending on the layer, so only the mean of many is a prediction. A state's shares are as the DFT code divides it among the atoms, and another division would give other shares.", "zero_of_the_shifts": "The blank only adds HfO₂ to HfO₂, which should shift nothing, yet its vacuum step lies 0.41 ± 0.05 V from that of the stack with no layer, for an unknown cause. So the zero of these shifts is unsure by about that much, and those from the blank were mostly more negative than the measured ones.", "threshold_shift_of_all_cells_V": {"mean": -1.386, "standard_error": 0.094, "cells": 127, "mean_from_the_stack_with_no_layer": -0.976}, "r2SCAN": {"vacuum_step_hafnia_less_silica_eV": -0.268, "slab_gap_eV": 3.965, "highest_filled_state_shares": {"O": 0.94, "Si": 0.0, "Hf": 0.05, "Mg": 0.01, "Ba": 0.0}, "lowest_empty_state_shares": {"O": 0.63, "Si": 0.19, "Hf": 0.04, "Mg": 0.03, "Ba": 0.1}, "threshold_shift_V": -1.578, "largest_force_left_eV_per_angstrom": 0.08, "dopants": {"Ba": {"effective_coordination_number": 5.74, "oxygen_bond_angstrom": 2.722, "share_of_its_oxygens_on_Si": 0.41, "share_of_its_oxygens_on_Hf": 0.63}, "Mg": {"effective_coordination_number": 4.42, "oxygen_bond_angstrom": 2.021, "share_of_its_oxygens_on_Si": 0.43, "share_of_its_oxygens_on_Hf": 0.57}}, "Si_O_Si_bridges": 41, "oxygens_on_one_Si": 14, "O_O_bonds": 0}, "structure_from_the_learned_potentials": {"cell_angstrom": [10.5, 10.5, 30.0], "elements": "O O Si O O O O Si Si O O Si O O O Si O O Si Si Si O O Si O O O Si O O Si Si O O O O O Si Si O O O Si Si O O Si O O Si O O O O O O O O O Si O Si Si O O O O Si Si O O Si O Hf O Hf O Hf Hf O O Hf Hf O O O O Hf O O O O O O O Hf O Hf O Hf O Hf O O Hf O O Hf O O O Hf O Hf O O O O O Hf O O O Hf O O O O Hf Hf O Hf Hf Hf O O O Hf O O O O O Hf O Mg O O O O Ba Mg Ba O Ba O O O Ba Ba Mg Mg O Mg O Ba Mg O", "tags": "011101000101001110010010000011001100010010101110111010100001101011110111112211121121222211222112111112122111222222221111121112121221121222211222111111111111111111111111", "positions_angstrom": [[2.293, 9.936, 7.226], [7.806, 0.524, 10.023], [5.337, 7.048, 14.882], [4.62, 0.31, 18.27], [10.026, 10.475, 7.431], [7.311, 9.162, 12.112], [7.614, 9.796, 6.123], [3.198, 8.731, 6.632], [0.568, 2.601, 8.699], [4.548, 9.178, 12.456], [9.346, 1.275, 5.334], [4.035, 0.061, 11.675], [1.461, 1.271, 8.707], [9.196, 4.045, 5.466], [5.428, 3.753, 12.389], [6.766, 6.656, 9.736], [6.148, 7.368, 13.451], [6.15, 9.936, 8.278], [1.002, 10.329, 8.126], [6.873, 4.119, 11.763], [3.392, 6.002, 7.508], [3.493, 7.612, 7.785], [7.739, 4.517, 13.068], [0.441, 7.893, 5.832], [5.853, 1.203, 6.316], [0.282, 7.858, 7.473], [1.754, 5.787, 7.575], [6.083, 5.442, 6.774], [8.094, 7.538, 9.779], [5.028, 0.195, 10.418], [0.398, 6.431, 8.284], [9.341, 2.633, 6.255], [6.927, 5.318, 10.682], [2.768, 5.532, 10.723], [2.081, 8.043, 5.56], [0.166, 2.857, 7.157], [4.703, 9.292, 6.15], [2.972, 4.233, 9.769], [6.062, 10.117, 6.662], [10.09, 9.16, 5.25], [3.612, 3.072, 10.693], [6.029, 2.026, 8.777], [1.497, 9.581, 16.096], [9.2, 10.286, 6.026], [0.915, 9.415, 9.477], [1.485, 3.764, 9.322], [1.204, 9.275, 11.06], [9.614, 5.577, 7.688], [9.442, 1.377, 12.012], [4.003, 2.974, 12.299], [9.714, 2.433, 9.581], [6.267, 6.156, 8.217], [3.01, 3.385, 13.436], [4.55, 5.86, 6.307], [2.43, 10.323, 11.477], [10.116, 6.56, 5.32], [7.469, 5.895, 6.0], [5.995, 3.833, 6.778], [8.076, 2.392, 7.235], [6.247, 0.566, 9.43], [6.126, 5.81, 15.558], [9.087, 5.544, 6.111], [8.71, 1.845, 10.714], [3.85, 4.76, 8.478], [2.003, 7.862, 11.511], [0.662, 5.758, 12.418], [5.669, 7.515, 10.707], [1.439, 6.32, 11.172], [6.465, 2.39, 7.26], [7.475, 2.841, 11.0], [0.458, 6.528, 9.874], [5.96, 8.302, 12.112], [5.833, 1.873, 20.536], [5.949, 9.404, 17.507], [4.6, 0.569, 22.74], [8.092, 1.831, 24.319], [1.356, 10.391, 18.872], [0.686, 6.396, 20.748], [2.256, 4.669, 17.837], [6.338, 2.982, 24.748], [9.39, 7.188, 20.145], [4.644, 7.009, 20.655], [9.838, 4.416, 23.217], [8.404, 3.412, 19.445], [4.599, 5.819, 22.735], [9.845, 0.54, 24.693], [1.089, 0.574, 22.736], [4.594, 7.078, 24.316], [3.823, 6.819, 14.375], [7.31, 5.658, 18.376], [9.848, 8.232, 24.746], [8.095, 8.547, 22.933], [4.597, 8.546, 22.928], [6.291, 9.704, 21.157], [3.188, 1.754, 20.154], [4.593, 1.831, 24.319], [7.592, 8.672, 18.385], [5.565, 5.021, 17.532], [8.052, 0.416, 19.651], [4.411, 3.446, 20.301], [2.836, 9.849, 21.11], [1.09, 1.831, 24.318], [2.359, 0.461, 16.317], [1.089, 3.298, 22.926], [1.091, 7.082, 24.313], [5.346, 8.272, 15.962], [1.246, 2.922, 18.09], [7.879, 5.456, 20.296], [6.349, 0.54, 24.691], [4.592, 3.293, 22.924], [2.842, 5.789, 24.678], [9.845, 9.668, 23.22], [8.088, 5.824, 22.736], [2.841, 4.412, 23.214], [8.089, 3.297, 22.928], [1.084, 5.822, 22.733], [6.818, 0.178, 16.336], [10.142, 1.918, 20.652], [6.704, 7.153, 20.72], [8.009, 8.909, 20.327], [2.47, 7.228, 20.37], [2.842, 8.229, 24.744], [4.596, 8.554, 19.361], [0.93, 0.431, 20.679], [9.843, 4.785, 21.12], [6.343, 5.789, 24.692], [6.435, 4.279, 21.142], [6.342, 8.23, 24.75], [7.729, 4.244, 15.109], [6.348, 9.664, 23.222], [8.1, 0.573, 22.738], [4.599, 0.199, 20.367], [7.914, 2.008, 20.743], [6.341, 4.416, 23.219], [8.88, 2.656, 15.15], [9.84, 2.983, 24.746], [2.842, 0.54, 24.686], [8.094, 7.079, 24.32], [2.841, 2.98, 24.744], [6.376, 3.492, 16.472], [9.919, 9.631, 21.107], [1.094, 8.548, 22.922], [9.839, 5.79, 24.688], [2.845, 9.664, 23.219], [10.367, 9.808, 16.059], [2.625, 6.985, 15.956], [1.864, 8.349, 17.2], [2.892, 4.389, 21.141], [4.075, 3.465, 18.187], [9.036, 5.662, 15.258], [9.179, 1.226, 17.463], [2.562, 8.746, 19.024], [4.711, 1.639, 15.71], [0.812, 5.414, 19.03], [0.709, 3.871, 14.28], [1.907, 8.768, 14.719], [1.43, 5.369, 16.222], [4.806, 5.447, 19.536], [9.663, 7.118, 17.272], [8.775, 0.21, 14.076], [2.535, 1.351, 18.173], [8.6, 9.222, 10.597], [3.813, 5.918, 17.146], [2.951, 8.15, 13.295], [10.263, 9.172, 11.746], [8.938, 6.844, 12.894], [10.478, 3.552, 19.636], [4.311, 1.348, 12.598]]}, "structure_after_r2SCAN": {"cell_angstrom": [10.5, 10.5, 30.0], "elements": "O O Si O O O O Si Si O O Si O O O Si O O Si Si Si O O Si O O O Si O O Si Si O O O O O Si Si O O O Si Si O O Si O O Si O O O O O O O O O Si O Si Si O O O O Si Si O O Si O Hf O Hf O Hf Hf O O Hf Hf O O O O Hf O O O O O O O Hf O Hf O Hf O Hf O O Hf O O Hf O O O Hf O Hf O O O O O Hf O O O Hf O O O O Hf Hf O Hf Hf Hf O O O Hf O O O O O Hf O Mg O O O O Ba Mg Ba O Ba O O O Ba Ba Mg Mg O Mg O Ba Mg O", "tags": "011101000101001110010010000011001100010010101110111010100001101011110111112211121121222211222112111112122111222222221111121112121221121222211222111111111111111111111111", "positions_angstrom": [[2.293, 9.936, 7.226], [7.825, 0.528, 9.998], [5.284, 6.946, 14.671], [4.506, 0.257, 17.95], [10.026, 10.475, 7.431], [7.303, 9.177, 12.006], [7.614, 9.796, 6.123], [3.198, 8.731, 6.632], [0.568, 2.601, 8.699], [4.57, 9.172, 12.379], [9.346, 1.275, 5.334], [4.043, 0.06, 11.635], [1.461, 1.271, 8.707], [9.196, 4.045, 5.466], [5.456, 3.751, 12.356], [6.79, 6.663, 9.704], [6.167, 7.311, 13.295], [6.15, 9.936, 8.278], [1.002, 10.329, 8.126], [6.893, 4.13, 11.713], [3.392, 6.002, 7.508], [3.493, 7.612, 7.785], [7.799, 4.518, 12.983], [0.441, 7.893, 5.832], [5.853, 1.203, 6.316], [0.282, 7.858, 7.473], [1.754, 5.787, 7.575], [6.083, 5.442, 6.774], [8.124, 7.529, 9.719], [5.02, 0.205, 10.372], [0.398, 6.431, 8.284], [9.341, 2.633, 6.255], [6.913, 5.319, 10.631], [2.767, 5.532, 10.706], [2.081, 8.043, 5.56], [0.166, 2.857, 7.157], [4.703, 9.292, 6.15], [2.973, 4.23, 9.767], [6.062, 10.117, 6.662], [10.09, 9.16, 5.25], [3.622, 3.065, 10.675], [6.029, 2.026, 8.777], [1.373, 9.454, 15.828], [9.2, 10.286, 6.026], [0.91, 9.412, 9.461], [1.488, 3.761, 9.317], [1.199, 9.284, 11.046], [9.614, 5.577, 7.688], [9.481, 1.414, 11.981], [4.035, 2.968, 12.276], [9.707, 2.448, 9.555], [6.267, 6.156, 8.217], [3.031, 3.334, 13.414], [4.55, 5.86, 6.307], [2.436, 10.326, 11.452], [10.116, 6.56, 5.32], [7.469, 5.895, 6.0], [5.995, 3.833, 6.778], [8.076, 2.392, 7.235], [6.263, 0.57, 9.423], [6.068, 5.716, 15.341], [9.087, 5.544, 6.111], [8.716, 1.852, 10.693], [3.85, 4.76, 8.478], [2.0, 7.86, 11.418], [0.651, 5.745, 12.384], [5.667, 7.54, 10.598], [1.43, 6.314, 11.148], [6.465, 2.39, 7.26], [7.469, 2.836, 10.954], [0.439, 6.51, 9.862], [5.974, 8.297, 12.01], [5.672, 1.798, 20.221], [5.86, 9.339, 17.235], [4.457, 0.48, 22.395], [7.949, 1.742, 23.974], [1.186, 10.306, 18.528], [0.567, 6.314, 20.429], [2.139, 4.59, 17.53], [6.195, 2.893, 24.403], [9.26, 7.107, 19.853], [4.529, 6.958, 20.357], [9.695, 4.328, 22.872], [8.272, 3.339, 19.113], [4.456, 5.73, 22.389], [9.702, 0.451, 24.348], [0.946, 0.485, 22.39], [4.451, 6.989, 23.971], [3.796, 6.711, 14.114], [7.187, 5.603, 18.083], [9.705, 8.143, 24.401], [7.952, 8.458, 22.588], [4.454, 8.457, 22.582], [6.138, 9.612, 20.819], [3.024, 1.657, 19.835], [4.45, 1.742, 23.974], [7.504, 8.603, 18.092], [5.439, 4.937, 17.282], [7.881, 0.356, 19.356], [4.256, 3.366, 20.005], [2.7, 9.747, 20.757], [0.947, 1.743, 23.973], [2.191, 0.36, 16.013], [0.946, 3.209, 22.581], [0.948, 6.993, 23.968], [5.254, 8.179, 15.729], [1.12, 2.84, 17.754], [7.76, 5.383, 19.984], [6.206, 0.452, 24.346], [4.449, 3.204, 22.579], [2.699, 5.7, 24.333], [9.702, 9.58, 22.874], [7.945, 5.735, 22.39], [2.698, 4.323, 22.869], [7.947, 3.208, 22.583], [0.941, 5.733, 22.388], [6.716, 0.091, 16.034], [10.013, 1.834, 20.26], [6.579, 7.076, 20.406], [7.887, 8.84, 20.035], [2.352, 7.135, 20.071], [2.699, 8.14, 24.399], [4.483, 8.48, 19.029], [0.819, 0.382, 20.343], [9.723, 4.698, 20.782], [6.2, 5.7, 24.347], [6.317, 4.176, 20.802], [6.199, 8.142, 24.404], [7.691, 4.173, 15.012], [6.205, 9.575, 22.877], [7.957, 0.485, 22.392], [4.467, 0.118, 20.044], [7.74, 1.964, 20.421], [6.198, 4.327, 22.873], [8.824, 2.578, 15.027], [9.697, 2.894, 24.401], [2.699, 0.451, 24.341], [7.951, 6.99, 23.975], [2.698, 2.892, 24.399], [6.269, 3.397, 16.266], [9.803, 9.561, 20.762], [0.952, 8.46, 22.577], [9.696, 5.701, 24.343], [2.702, 9.576, 22.874], [10.234, 9.621, 15.776], [2.521, 6.877, 15.656], [1.756, 8.238, 16.93], [2.702, 4.292, 20.79], [3.943, 3.381, 17.887], [8.996, 5.583, 15.174], [9.216, 1.108, 17.293], [2.445, 8.667, 18.738], [4.606, 1.612, 15.534], [0.683, 5.357, 18.695], [0.598, 3.677, 14.054], [1.817, 8.631, 14.471], [1.343, 5.26, 15.905], [4.668, 5.368, 19.263], [9.599, 7.093, 17.089], [8.585, 0.169, 13.973], [2.397, 1.261, 17.861], [8.637, 9.201, 10.542], [3.705, 5.84, 16.856], [2.991, 8.121, 13.131], [10.26, 9.177, 11.723], [8.992, 6.896, 12.996], [10.347, 3.494, 19.297], [4.361, 1.336, 12.556]]}, "run_times": ["melt and quench of 2 cells with the learned potential PET-MAD, 64 runs (168 atoms): 2,081 to 5,093 s each on 4 vCPUs (AMD EPYC, Intel Xeon).", "r²SCAN relaxation, 127 runs (168 atoms): 87 to 958 s each on 16 vCPUs (AMD EPYC, Intel Xeon).", "HSE06 single point, 4 runs (168 atoms): 447 to 773 s each on 16 vCPUs (AMD EPYC, Intel Xeon)."]}